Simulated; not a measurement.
{"formula": "Au7In2Ge2", "space_group": "C2/m", "property": "relaxed structure and formation energy", "method": {"name": "r²SCAN", "program": "dft", "known_error": "On alloys and other crystals with few anions or none in our tests, it missed measured formation enthalpies by 0.05 eV per atom and volumes by 1.5% on average. Its competing phases and elements may have used any of our builds. Put on one zero, their energies agreed within 0.13 meV per atom in nine of ten, but about one magnetic run in fifty ended in another state."}, "notes": ["A learned potential took the relaxation's first steps, and DFT finished it. No distortion of lower symmetry was looked for, except any that an order of spins or orbitals brings, so the crystal may be unstable against one.", "The values with spin–orbit coupling rest on a further run, with no atom moved. All the others leave it out.", "The hull is built from a list of measured and predicted phases of these elements, in the same method. Most of those were relaxed by a learned potential and then loosely by DFT, which in a few left the potential's cell as it was.", "In our tests the cohesive energies of 22 transition metals missed by 0.4 eV per atom on average, and a compound carries its elements' errors in proportion.", "The states at the Fermi level are averaged over about 0.1 eV.", "A label such as Au1 counts that element's sites, in the structure's order.", "The formation energy is relative to fcc Au, tetragonal In and diamond Ge.", "Our list of phases has no other structure of this formula, so none was compared."], "values": {"formation_energy_eV_per_atom": -0.057, "energy_above_hull_meV_per_atom": 47, "cohesive_energy_eV_per_atom": 3.38, "band_gap_eV": 0.0, "states_at_fermi_level_per_eV_per_atom": 0.3, "unenhanced_sommerfeld_coefficient_mJ_per_K2_per_mol_of_atoms": 0.7, "density_g_per_cm3": 13.43, "volume_Å3_per_atom": 19.72, "magnetic_order": "none", "formation_energy_with_spin_orbit_eV_per_atom": -0.063, "band_gap_with_spin_orbit_eV": 0.0, "states_at_fermi_level_with_spin_orbit_per_eV_per_atom": 0.3, "dimensions_of_bonding": 3, "is_polar": false, "nearest_neighbours_Å": {"Au–Ge": 2.56, "Au–In": 2.78, "Au–Au": 2.81}, "neighbours": {"Au1": "6 Au (4 at 2.82 and 2 at 2.88 Å) and 2 In at 3.08 Å", "Au2": "4 Ge (2 at 2.58 and 2 at 3.29 Å), 1 In at 2.78 Å and 3 Au (2 at 2.81 and 1 at 2.88 Å)", "Au3": "1 Ge at 2.56 Å, 5 Au at 2.81 to 3.00 Å and 3 In (1 at 2.90, 1 at 2.91 and 1 at 2.93 Å)", "In": "8 Au at 2.78 to 3.08 Å and 2 Ge at 3.28 Å", "Ge": "6 Au (2 at 2.56, 2 at 2.58 and 2 at 3.29 Å), 1 Ge at 3.19 Å and 2 In at 3.28 Å"}, "shortest_distances_of_other_pairs_Å": {"In–In": 3.97}, "lowest_mixture_of_other_formulas": [{"formula": "Au10In3", "space_group": "P6_3/m", "share_of_atoms": 0.709, "formation_energy_eV_per_atom": -0.131, "structure_is_from": "the Materials Project"}, {"formula": "Ge", "share_of_atoms": 0.182}, {"formula": "Au5In", "space_group": "R32", "share_of_atoms": 0.109, "formation_energy_eV_per_atom": -0.095, "structure_is_from": "Alexandria"}], "energy_above_that_mixture_meV_per_atom": 47}, "structure": {"cell": {"a": 8.17, "b": 7.787, "c": 6.938, "beta": 100.66}, "sites": [["Au", "2a", 0, 0, 0], ["Au", "4i", 0.21, 0, 0.3825], ["Au", "8j", 0.1098, 0.3075, 0.85], ["In", "4i", 0.2999, 0, 0.7888], ["Ge", "4h", 0, 0.2049, 0.5]], "relaxed_in": "r²SCAN", "before_relaxation": {"source": "a calculated one from the Alexandria database", "space_group": "C2/m", "cell": {"a": 8.222, "b": 7.875, "c": 7.046, "beta": 100.68}, "sites": [["Au", "2a", 0, 0, 0], ["Au", "4i", 0.2117, 0, 0.3816], ["Au", "8j", 0.1069, 0.3103, 0.8514], ["In", "4i", 0.2933, 0, 0.7864], ["Ge", "4h", 0, 0.2064, 0.5]]}}, "notes_on_the_results": {"notes": ["The relaxed crystal is itself among the listed phases, one from Alexandria.", "No lower state came from starting with parallel spins."]}, "run_times": {"relaxation_and_ground_state": ["The learned potential PET-MAD, first guess at the structure, which DFT may not use (11 atoms): 16 s on 4 vCPUs (AMD EPYC).", "r²SCAN single point, 2 runs (11 atoms): 12 s (45 k-points, spin-polarised) and 15 s (147 k-points, light settings) on 4 vCPUs.", "r²SCAN single point, 3 runs (11 atoms): from 7 s (147 k-points, spin-polarised, light settings) to 13 s (405 k-points) on 16 vCPUs (AMD EPYC), summing to 31 s.", "r²SCAN relaxation, 2 runs (11 atoms): 15 s (192 k-points, 6 steps) and 36 s (405 k-points, 7 steps) on 16 vCPUs (AMD EPYC).", "r²SCAN single point with band energies (11 atoms, 196 k-points, bands at 297 k-points): 13 s on 16 vCPUs (AMD EPYC).", "r²SCAN single point with density of states (11 atoms, 75 k-points, 600-point k-mesh for the density of states): 11 s on 16 vCPUs (AMD EPYC).", "r²SCAN+SOC single point with density of states (11 atoms, 75 k-points, 600-point k-mesh for the density of states): 41 s on 16 vCPUs (AMD EPYC).", "Together these used 42 vCPU-minutes."]}}